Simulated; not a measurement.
{"formula": "ZrIr6Ga5", "space_group": "Cmmm", "property": "relaxed structure and formation energy", "method": {"name": "r²SCAN", "program": "our DFT code", "known_error": "On alloys and other crystals with few anions or none in our tests, it missed measured formation enthalpies by 0.05 eV per atom and volumes by 1.5% on average. Its competing phases and elements may have used any of our builds. Put on one zero, their energies agreed within 0.13 meV per atom in nine of ten, but about one magnetic run in fifty ended in another state."}, "notes": ["A learned potential took the relaxation's first steps, and DFT finished it. No distortion of lower symmetry was looked for, except any that an order of spins or orbitals brings, so the crystal may be unstable against one.", "The values with spin–orbit coupling rest on a further run, with no atom moved. All the others leave it out. In our tests on six compounds, our DFT code and VASP differed by 0.01 eV per atom on average in the coupling's effect on the formation energy.", "The hull is built from a list of measured and predicted phases of these elements, in the same method. Most of those were relaxed by a learned potential and then loosely by DFT, which in a few left the potential's cell as it was.", "In our tests the cohesive energies of 22 transition metals missed by 0.4 eV per atom on average, and a compound carries its elements' errors in proportion.", "The states at the Fermi level are averaged over about 0.1 eV.", "A label such as Ir1 counts that element's sites, in the structure's order.", "The formation energy is relative to ω-Zr (lower in r²SCAN than its usual form), fcc Ir and α-Ga.", "Our list of phases has no other structure of this formula, so none was compared."], "structure": {"cell": {"a": 4.15, "b": 12.463, "c": 6.743}, "sites": [["Zr", "2a", 0, 0, 0], ["Ir", "4l", 0, 0.5, 0.2689], ["Ir", "8n", 0, 0.1703, 0.2578], ["Ga", "2d", 0, 0, 0.5], ["Ga", "4i", 0, 0.3325, 0], ["Ga", "4j", 0, 0.3347, 0.5]], "relaxed_in": "r²SCAN", "before_relaxation": {"source": "a calculated one from the Alexandria database", "space_group": "Cmmm", "cell": {"a": 4.189, "b": 12.576, "c": 6.817}, "sites": [["Zr", "2a", 0, 0, 0], ["Ir", "4l", 0, 0.5, 0.2696], ["Ir", "8n", 0, 0.1707, 0.2565], ["Ga", "2d", 0, 0, 0.5], ["Ga", "4i", 0, 0.3332, 0], ["Ga", "4j", 0, 0.3345, 0.5]]}}, "values": {"formation_energy_eV_per_atom": -0.562, "energy_above_hull_meV_per_atom": 50, "cohesive_energy_eV_per_atom": 5.78, "band_gap_eV": 0.0, "states_at_fermi_level_per_eV_per_atom": 0.23, "unenhanced_sommerfeld_coefficient_mJ_per_K2_per_mol_of_atoms": 0.55, "density_g_per_cm3": 15.17, "volume_Å3_per_atom": 14.53, "magnetic_order": "none", "formation_energy_with_spin_orbit_eV_per_atom": -0.535, "band_gap_with_spin_orbit_eV": 0.0, "states_at_fermi_level_with_spin_orbit_per_eV_per_atom": 0.24, "dimensions_of_bonding": 3, "is_polar": false, "nearest_neighbours_Å": {"Ir–Ga": 2.58, "Zr–Ir": 2.74}, "neighbours": {"Zr": "8 Ir (4 at 2.74 and 4 at 2.76 Å) and 4 Ga at 2.94 Å", "Ir1": "6 Ga (2 at 2.58, 2 at 2.59 and 2 at 2.76 Å), 2 Zr at 2.76 Å and 5 Ir (4 at 2.97 and 1 at 3.12 Å)", "Ir2": "7 Ga at 2.62 to 2.71 Å, 1 Zr at 2.74 Å and 4 Ir (2 at 2.87 and 2 at 2.97 Å)", "Ga1": "8 Ir (4 at 2.59 and 4 at 2.68 Å) and 4 Ga at 2.92 Å [distorted cuboctahedron]", "Ga2": "8 Ir (2 at 2.67, 4 at 2.71 and 2 at 2.76 Å), 2 Ga at 2.92 Å and 2 Zr at 2.94 Å", "Ga3": "8 Ir (2 at 2.58, 2 at 2.62 and 4 at 2.64 Å) and 4 Ga (2 at 2.92 and 2 at 2.96 Å)"}, "lowest_mixture_of_other_formulas": [{"formula": "Ir3Ga5", "space_group": "P-4n2", "share_of_atoms": 0.667, "formation_energy_eV_per_atom": -0.517, "structure_is_from": "the Materials Project"}, {"formula": "ZrIr3", "space_group": "Pm-3m", "share_of_atoms": 0.333, "formation_energy_eV_per_atom": -0.802, "structure_is_from": "the Materials Project"}], "energy_above_that_mixture_meV_per_atom": 50}, "notes_on_the_results": {"notes": ["No lower state came from starting with parallel spins."]}, "run_times": {"relaxation_and_ground_state": ["The learned potential PET-MAD, first guess at the structure, which DFT may not use (12 atoms): 13 s on 4 vCPUs (AMD EPYC).", "Our DFT code, r²SCAN single point, 5 runs (12 atoms): from 20 s (48 k-points, spin-polarised) to 44 s (480 k-points) on 4 vCPUs (Intel Xeon), summing to 2.7 min.", "Our DFT code, r²SCAN relaxation, 2 runs (12 atoms): 10 s (480 k-points, 4 steps) and 15 s (216 k-points, 6 steps) on 16 vCPUs.", "Our DFT code, r²SCAN single point with band energies (12 atoms, 240 k-points, bands at 204 k-points): 22 s on 16 vCPUs (Intel Xeon).", "Our DFT code, r²SCAN single point with density of states (12 atoms, 144 k-points, 1,152-point k-mesh for the density of states): 8 s on 16 vCPUs (AMD EPYC).", "Our DFT code, r²SCAN+SOC single point with density of states (12 atoms, 144 k-points, 1,152-point k-mesh for the density of states): 31 s on 16 vCPUs (AMD EPYC).", "Together these used 35 vCPU-minutes."]}}